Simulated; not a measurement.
{"property": "hyperfine couplings of a paramagnetic defect, as ESR and ENDOR would see them", "host": "β-Si₃N₄", "formula": "Si3N4", "defect": "Ge on a site of Si next to a vacancy of N", "symbol": "Ge_Si–v_N", "charge": -2, "spin_S": "1/2", "lies_on": "site 2 of N's 2 kinds (3 Si at a mean 1.74 Å in the crystal)", "method": "Every coupling is calculated by DFT, and not measured, in the plane-wave PAW program VASP 6.6.1 (a patched build), with the tensors as in Szász, Hornos, Marsman and Gali (Phys. Rev. B 88, 075202). Each is under its method's name: the screened hybrid HSE06; DD-PBE0, an unscreened hybrid with a share of 1/ε∞ = 0.248 of exact exchange (with ε∞ from r²SCAN in our DFT code); the meta-GGA r²SCAN; or the GGA PBEsol. With less exact exchange a trapped carrier tends to spread further. The cell has 168 sites, on r²SCAN's lattice from our DFT code, with the Γ point alone, a cutoff of 400 eV and the PAW files Ge_d_GW, N and Si_GW. The starting structure and the spin came from an earlier search over sites, shapes and spins, in r²SCAN and HSE06 in our DFT code. HSE06 relaxed it at that spin, aiming at forces under 0.05 eV/Å. Each method was then made self-consistent at that one structure and spin, from HSE06's orbitals. The contact term includes VASP's perturbative term for the core's polarisation at N, which VASP finds with a GGA's potential in every method. It leaves out the frozen core's polarisation at Ge and Si. The calculation is scalar-relativistic, with no spin–orbit coupling, and so has no g shift and no orbital term. It has no vibrations either. Nuclear spins, moments and abundances are from EasySpin's table, after Stone (IAEA INDC(NDS)-0658 and 0650).", "lab_check": "For nuclei other than transition-metal guests' own, the method passed its check against 73 measured couplings of 45 centres: HSE06's median error in a coupling's size was 7%, with 65 within 30%. DD-PBE0's was 7%, r²SCAN's 10% and PBEsol's 19%. HSE06's median error in 16 measured quadrupole couplings' sizes was 8%, and 58 of 71 centres had the point group of their source's model. Signs weren't checked, and many of the measured values were read from abstracts or from others' tables. Another 8 measured centres have no finished calculation.", "known_error": "In tests in HSE06 on a few centres, the largest coupling of the atom with the most spin changed by up to 7% in a cell twice as large (5 centres, in SiC, AlN, Si₃N₄ and HfO₂), by up to 3% with a higher cutoff and finer grids (9 centres), and by under 1% when relaxed further (10). In the first two of those tests, weaker couplings changed by up to 11% and 6%. All of those were at the Γ point. For five more centres in smaller cells of InGaZnO₄, In₂O₃ and ZnO, three of them at a mean-value point, the higher cutoff and finer grids changed none by over 4%. In narrower gaps the spin reaches further, and the errors are larger: for Se⁺ in Si, in PBEsol, 512 sites on a mesh changed the nearest Si's coupling by about 20%, and a weaker one by over a factor of two. Each PAW file was tested on a few small radicals or free ions, against all-electron X2C in PySCF in the same functional, with the coupling's operator by our own code. Each isotope below has VASP's error in a for the worst test with s-like spin, and for the worst with pure p or d spin, whose a comes from polarisation alone, where there was such a test. Those errors are percentages of the all-electron HSE06 value, and a positive one lies on the side away from zero. With p or d spin, much of r²SCAN's and PBEsol's difference from HSE06 in a is this error in the core's treatment, so b and the atoms' spins compare the functionals more fairly. The field gradients weren't tested in that way. Quadrupole couplings of B, Zn, Ga, Ge and In may be somewhat off. Searching 61 defects again, with three times the random moves, found a lower state at 7 of their 183 stable charges (4%).", "definitions": "Couplings are for H = S·A·I, with the state's whole spin S, and include the sign of the isotope's magnetic moment. The isotropic part a is the contact term. The axial part b is half of the dipolar principal value of largest size, so an axial tensor has a + 2b along its axis and a − b across it. At g = 2, 28.0 MHz splits a line by 1 mT. Vzz is the electric field gradient's principal value of largest size, and η is |Vxx − Vyy|/|Vzz|. In the methods other than HSE06, b and Vzz are from the principal values whose axes lie nearest to HSE06's. An atom's spin is the net spin, in electrons, of all the space that is nearer to it than to any other atom, so a vacancy's is shared among its neighbours. The parts by angular momentum are those within its PAW sphere, which misses much of a diffuse orbital and can take in some of a neighbour's. Places are in Å from the defect's middle. They and the axes are in the Cartesian frame of the primitive cell below. A small v is a vacancy.", "structure_in_HSE06": {"in_words": "One Ge lies 0.65 Å from a 4-fold site of Si, with 3 N at 2.01 to 2.15 Å and 2 Si at 2.43 Å. A 3-fold site of N is empty, 1.10 Å from the Ge.", "atoms_as_element_x_y_z_spin": ["Ge 0.40 0.37 0.00 0.34", "Si -1.05 -0.84 1.52 0.12", "Si -1.05 -0.84 -1.52 0.12", "N 2.24 -0.45 0.00 -0.01", "N 1.03 1.66 1.60 0.09", "N 1.04 1.66 -1.60 0.09"]}, "spin_on_all_atoms_by_element": {"HSE06": {"Ge": 0.34, "N": 0.35, "Si": 0.31}, "DD-PBE0": {"Ge": 0.34, "N": 0.35, "Si": 0.31}, "r²SCAN": {"Ge": 0.33, "N": 0.36, "Si": 0.31}, "PBEsol": {"Ge": 0.3, "N": 0.37, "Si": 0.33}}, "isotopes": {"⁷³Ge": {"I": "9/2", "γ/2π_MHz/T": -1.49, "Q_barn": -0.19, "natural_abundance_percent": 7.73, "tests_on_radicals": {"with s-like spin": {"all_electron_a_in_HSE06_MHz": -209, "VASP's_error_percent": {"HSE06": -3, "r²SCAN": -4, "PBEsol": 0}}, "with pure p spin": {"all_electron_a_in_HSE06_MHz": -60.2, "VASP's_error_percent": {"HSE06": -12, "r²SCAN": -18, "PBEsol": 1}}, "VASP's_error_in_b_in_HSE06_percent": -1}}, "²⁹Si": {"I": "1/2", "γ/2π_MHz/T": -8.465, "natural_abundance_percent": 4.6832, "tests_on_radicals": {"with s-like spin": {"all_electron_a_in_HSE06_MHz": -416, "VASP's_error_percent": {"HSE06": 1, "r²SCAN": -5, "PBEsol": 2}}, "with pure p spin": {"all_electron_a_in_HSE06_MHz": -145, "VASP's_error_percent": {"HSE06": 3, "r²SCAN": -15, "PBEsol": 8}}, "VASP's_error_in_b_in_HSE06_percent": -1}}, "¹⁴N": {"I": "1", "γ/2π_MHz/T": 3.078, "Q_barn": 0.02044, "natural_abundance_percent": 99.632, "tests_on_radicals": {"with s-like spin": {"all_electron_a_in_HSE06_MHz": 127, "VASP's_error_percent": {"HSE06": 2, "r²SCAN": 13, "PBEsol": 5}}, "with pure p spin": {"all_electron_a_in_HSE06_MHz": 26.2, "VASP's_error_percent": {"HSE06": 6, "r²SCAN": 67, "PBEsol": 22}}, "VASP's_error_in_b_in_HSE06_percent": 3}}}, "about_the_shells": "No symmetry was imposed on the runs. The approximate point group has those of the crystal's operations that keep the nearby atoms within 0.07 Å (0.2 Å in a flexible network, if its bonds match), and the main spins and their couplings within 15%, in HSE06 or on a mesh if one was run. Spins and tensors are averaged over it, since the supercell and its k-point often have less symmetry than the defect. Where they split like nuclei by more than that, the group found is too low. A shell is the nuclei of one element that lie about as far from the defect's middle and whose principal values match within about 5% of the largest, by symmetry or by chance. Its values are their mean, and its place, neighbours and axis are those of one of them. Only the defect's own atoms, those with the most spin and the most strongly coupled are given, and none that lies nearly as close to the defect's image in the next cell. The values are for one frozen structure, whose spin can be gathered on fewer atoms than ESR finds. A real centre that hops or tunnels between like distortions shows their average, and one on another of the host's sites may differ.", "approximate_point_group": "Cs", "shells": [{"nucleus": "⁷³Ge", "count": 1, "role": "the defect's own and the one with the most spin in HSE06", "place_Å": "0.40 0.37 0.00", "neighbours": "3 N at 2.01 to 2.15 Å and 2 Si at 2.43 Å", "spin_on_each_atom": {"HSE06": 0.34, "DD-PBE0": 0.339, "r²SCAN": 0.329, "PBEsol": 0.305}, "spin_in_its_sphere_in_HSE06": {"s": 0.145, "p": 0.079, "d": 0.008}, "isotropic_a_MHz": {"HSE06": -527, "DD-PBE0": -528, "r²SCAN": -503, "PBEsol": -502}, "axial_b_MHz": {"HSE06": -10.4, "DD-PBE0": -10.4, "r²SCAN": -10.4, "PBEsol": -8.25}, "principal_values_in_HSE06_MHz": [-548, -517, -516], "axis_of_b_in_HSE06": "-0.61 0.79 0.00", "quadrupole_coupling_eQVzz/h_MHz": {"HSE06": 44.3, "DD-PBE0": 44.4, "r²SCAN": 47.2, "PBEsol": 47.2}, "η_in_HSE06": 0.58}, {"nucleus": "²⁹Si", "count": 2, "place_Å": "-1.05 -0.84 -1.52", "from_the_nearest_atom_with_the_most_spin_Å": 2.43, "neighbours": "3 N at 1.75 to 1.80 Å and 1 Ge at 2.43 Å", "spin_on_each_atom": {"HSE06": 0.118, "DD-PBE0": 0.118, "r²SCAN": 0.12, "PBEsol": 0.114}, "spin_in_its_sphere_in_HSE06": {"s": 0.017, "p": 0.024, "d": 0.006}, "isotropic_a_MHz": {"HSE06": -154, "DD-PBE0": -154, "r²SCAN": -158, "PBEsol": -153}, "axial_b_MHz": {"HSE06": -10.3, "DD-PBE0": -10.3, "r²SCAN": -11.0, "PBEsol": -9.33}, "principal_values_in_HSE06_MHz": [-175, -146, -141], "axis_of_b_in_HSE06": "0.44 -0.25 0.86"}, {"nucleus": "¹⁴N", "count": 2, "place_Å": "1.03 1.66 1.60", "from_the_nearest_atom_with_the_most_spin_Å": 2.15, "neighbours": "2 Si at 1.66 to 1.67 Å and 1 Ge at 2.15 Å", "spin_on_each_atom": {"HSE06": 0.092, "DD-PBE0": 0.093, "r²SCAN": 0.094, "PBEsol": 0.093}, "spin_in_its_sphere_in_HSE06": {"s": 0.013, "p": 0.051}, "isotropic_a_MHz": {"HSE06": 38.4, "DD-PBE0": 38.4, "r²SCAN": 40.1, "PBEsol": 35.5}, "core's_part_of_a_in_HSE06_MHz": -3.24, "axial_b_MHz": {"HSE06": 3.95, "DD-PBE0": 3.98, "r²SCAN": 4.13, "PBEsol": 3.83}, "principal_values_in_HSE06_MHz": [46.2, 34.4, 34.4], "axis_of_b_in_HSE06": "0.55 0.45 0.70", "quadrupole_coupling_eQVzz/h_MHz": {"HSE06": -1.7, "DD-PBE0": -1.71, "r²SCAN": -1.66, "PBEsol": -1.59}, "η_in_HSE06": 0.1}, {"nucleus": "¹⁴N", "count": 2, "place_Å": "-1.40 -2.59 -1.51", "from_the_nearest_atom_with_the_most_spin_Å": 3.78, "neighbours": "3 Si at 1.71 to 1.78 Å", "spin_on_each_atom": {"HSE06": 0.036, "DD-PBE0": 0.036, "r²SCAN": 0.037, "PBEsol": 0.037}, "spin_in_its_sphere_in_HSE06": {"s": 0.005, "p": 0.018}, "isotropic_a_MHz": {"HSE06": 13.9, "DD-PBE0": 13.9, "r²SCAN": 15.4, "PBEsol": 12.7}, "core's_part_of_a_in_HSE06_MHz": -1.15, "axial_b_MHz": {"HSE06": 1.47, "DD-PBE0": 1.48, "r²SCAN": 1.58, "PBEsol": 1.46}, "principal_values_in_HSE06_MHz": [16.8, 12.4, 12.3], "axis_of_b_in_HSE06": "0.26 0.73 0.63", "quadrupole_coupling_eQVzz/h_MHz": {"HSE06": -2.22, "DD-PBE0": -2.22, "r²SCAN": -2.18, "PBEsol": -2.04}, "η_in_HSE06": 0.18}, {"nucleus": "²⁹Si", "count": 2, "place_Å": "-2.99 -3.24 -1.46", "from_the_nearest_atom_with_the_most_spin_Å": 5.16, "neighbours": "4 N at 1.72 to 1.75 Å", "spin_on_each_atom": {"HSE06": 0.007, "DD-PBE0": 0.007, "r²SCAN": 0.007, "PBEsol": 0.008}, "spin_in_its_sphere_in_HSE06": {"s": 0.001, "p": 0.002, "d": 0.001}, "isotropic_a_MHz": {"HSE06": -4.95, "DD-PBE0": -4.94, "r²SCAN": -5.59, "PBEsol": -5.23}, "axial_b_MHz": {"HSE06": -0.88, "DD-PBE0": -0.87, "r²SCAN": -0.98, "PBEsol": -1.0}, "principal_values_in_HSE06_MHz": [-6.71, -4.23, -3.92], "axis_of_b_in_HSE06": "0.79 -0.13 -0.60"}, {"nucleus": "¹⁴N", "count": 1, "place_Å": "2.24 -0.45 0.00", "from_the_nearest_atom_with_the_most_spin_Å": 2.01, "neighbours": "2 Si at 1.69 to 1.72 Å and 1 Ge at 2.01 Å", "spin_on_each_atom": {"HSE06": -0.006, "DD-PBE0": -0.006, "r²SCAN": -0.007, "PBEsol": -0.003}, "spin_in_its_sphere_in_HSE06": {"s": -0.001, "p": -0.006}, "isotropic_a_MHz": {"HSE06": -4.12, "DD-PBE0": -4.08, "r²SCAN": -4.89, "PBEsol": -2.51}, "core's_part_of_a_in_HSE06_MHz": 0.36, "axial_b_MHz": {"HSE06": -0.27, "DD-PBE0": -0.27, "r²SCAN": -0.32, "PBEsol": -0.17}, "principal_values_in_HSE06_MHz": [-4.66, -3.97, -3.73], "axis_of_b_in_HSE06": "0.93 -0.36 0.00", "quadrupole_coupling_eQVzz/h_MHz": {"HSE06": -2.97, "DD-PBE0": -2.97, "r²SCAN": -2.95, "PBEsol": -2.79}, "η_in_HSE06": 0.67}, {"nucleus": "¹⁴N", "count": 2, "place_Å": "0.98 1.61 4.43", "from_the_nearest_atom_with_the_most_spin_Å": 4.63, "neighbours": "3 Si at 1.71 to 1.75 Å", "spin_on_each_atom": {"HSE06": 0.005, "DD-PBE0": 0.005, "r²SCAN": 0.005, "PBEsol": 0.006}, "spin_in_its_sphere_in_HSE06": {"s": 0.001, "p": 0.002}, "isotropic_a_MHz": {"HSE06": 2.24, "DD-PBE0": 2.22, "r²SCAN": 2.47, "PBEsol": 2.72}, "core's_part_of_a_in_HSE06_MHz": -0.11, "axial_b_MHz": {"HSE06": 0.18, "DD-PBE0": 0.18, "r²SCAN": 0.2, "PBEsol": 0.2}, "principal_values_in_HSE06_MHz": [2.59, 2.09, 2.03], "axis_of_b_in_HSE06": "-0.49 -0.04 0.87", "quadrupole_coupling_eQVzz/h_MHz": {"HSE06": -2.13, "DD-PBE0": -2.13, "r²SCAN": -2.06, "PBEsol": -1.98}, "η_in_HSE06": 0.17}, {"nucleus": "¹⁴N", "count": 2, "place_Å": "1.37 -2.67 1.47", "from_the_nearest_atom_with_the_most_spin_Å": 3.52, "neighbours": "3 Si at 1.73 to 1.74 Å", "spin_on_each_atom": {"HSE06": 0.011, "DD-PBE0": 0.011, "r²SCAN": 0.011, "PBEsol": 0.011}, "spin_in_its_sphere_in_HSE06": {"s": 0.001, "p": 0.004}, "isotropic_a_MHz": {"HSE06": 1.52, "DD-PBE0": 1.52, "r²SCAN": 1.65, "PBEsol": 1.31}, "core's_part_of_a_in_HSE06_MHz": -0.29, "axial_b_MHz": {"HSE06": 0.4, "DD-PBE0": 0.4, "r²SCAN": 0.44, "PBEsol": 0.38}, "principal_values_in_HSE06_MHz": [2.31, 1.14, 1.1], "axis_of_b_in_HSE06": "-0.58 0.73 -0.36", "quadrupole_coupling_eQVzz/h_MHz": {"HSE06": -2.27, "DD-PBE0": -2.28, "r²SCAN": -2.21, "PBEsol": -2.1}, "η_in_HSE06": 0.19}], "agreement_between_methods": {"about": "Each is against HSE06. The overlap is 1 − Σ|s − s′|/Σ(|s| + |s′|) over all atoms, and is 1 where their spins are the same. The counts and the mean are over the shells above that have a principal value of 5 MHz or more in HSE06, and the mean is of the changes' sizes, in the principal value whose axis lies nearest to that of HSE06's largest. DD-PBE0 has nearly HSE06's share of exact exchange in this host, so their agreement is little test.", "DD-PBE0": {"overlap_of_the_atoms'_spins": 1.0, "shells_with_the_same_sign_of_a": "5 of 5", "same_strongest_shell": true, "mean_change_in_the_largest_principal_value_percent": 0}, "r²SCAN": {"overlap_of_the_atoms'_spins": 0.98, "shells_with_the_same_sign_of_a": "5 of 5", "same_strongest_shell": true, "mean_change_in_the_largest_principal_value_percent": 7}, "PBEsol": {"overlap_of_the_atoms'_spins": 0.96, "shells_with_the_same_sign_of_a": "5 of 5", "same_strongest_shell": true, "mean_change_in_the_largest_principal_value_percent": 6}}, "host_crystal": {"space_group": "P6_3/m", "primitive_cell_Å": ["0.0000 0.0000 -2.9061", "3.8027 -6.5865 0.0000", "-7.6055 0.0000 0.0000"], "supercell_matrix": [[0, 2, 1], [0, 1, -1], [-4, -1, 0]], "nearest_image_Å": 13.2}, "run_times": ["a rough start in PBEsol or PBEsol+U, an HSE06 relaxation, and the couplings in HSE06 and then in the three other methods, in VASP (167 atoms): 2,496 s on 16 vCPUs (AMD EPYC)."]}